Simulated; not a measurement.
{"formula": "Cr2B", "space_group": "I4/mcm", "property": "orbital make-up of the electronic states", "method": {"name": "r²SCAN, with Löwdin's projections of the states", "program": "our DFT code", "known_error": "In our tests on 61 crystals, our DFT code and VASP agreed within 0.05 eV on a centre and 1 point on a share nine times in ten, but another choice of orbitals often changes a share by 10 to 60% of itself, and typically moves a centre by 0.1 eV, or by 0.3 for an early metal's d and 0.7 for a metal's p."}, "notes": ["Our DFT code projects the states on free atoms' orbitals, made orthogonal by Löwdin's method, and our own script averages over energy, so counts and shares are approximate.", "A shell's centre is the mean energy of the middle 80% of its filled states, over all its element's atoms, and its marks are the means around their 10% and 90% points. Its count includes its share of the bonds, so a formally empty shell has one too.", "Energies are from the Fermi level, and states are counted down to −17 eV. A shell may have gaps between its marks, so its centre is a mean and needn't be a level. Weight in a distant band can pull a mark far out, and the centre too.", "Densities of states are of both spins, and are converged to about 5%, except beside narrow peaks and in dips. Those at the Fermi level are averaged over about 0.1 eV, so beside a steep edge they take in its tail.", "The rest of the states lies in shells that aren't named, such as most elements' outer s, or in no orbital, as between the atoms. Most metals' empty p shells aren't projected on, so their neighbours' counts and shares take in part of that weight.", "The remaining notes are on the crystal's structure and ground state.", "A real form can lie above another if it is made at high pressure or temperature. DFT can also misrank two forms, as r²SCAN puts rutile above anatase, and hcp Co above bcc.", "r²SCAN puts the magnetic metals Cr, Fe and Co too low in energy beside many of their compounds, so one that has been made can seem unstable, most of all where that element is among its competing phases."], "values": {"filled_shells": {"Cr 3d": {"electrons_per_atom": 5.1, "centre_eV": -2.49, "lower_mark_eV": -5.3, "upper_mark_eV": -0.5}, "B 2p": {"electrons_per_atom": 2.6, "centre_eV": -4.46, "lower_mark_eV": -8.1, "upper_mark_eV": -2.3}}, "states_at_the_fermi_level_per_eV_per_atom": 0.71, "mean_states_per_eV_per_atom_in_ranges_from_the_fermi_level": {"−1.5 to 0 eV": 0.62, "−0.3 to 0 eV": 0.78, "0 to 0.3 eV": 0.75, "0 to 1.5 eV": 1.0}, "shares_at_the_fermi_level_percent": {"Cr 3d": 93, "B 2p": 3, "the rest": 4}, "states_at_the_fermi_level_per_eV_per_atom_of_its_element": {"Cr 3d": 0.98, "B 2p": 0.064}}, "structure": {"cell": {"a": 5.108, "c": 4.245}, "sites": [["Cr", "8h", 0.1659, 0.6659, 0], ["B", "4a", 0, 0, 0.25]], "relaxed_in": "r²SCAN", "starting_structure": "a measured one from the Crystallography Open Database"}, "ground_state": {"method": "r²SCAN", "program": "our DFT code", "energy_above_hull_meV_per_atom": 66, "magnetic_order": "none"}, "notes_on_the_results": {"notes": ["Within 1.5 eV of the Fermi level the density of states, per eV and atom and averaged over about 0.1 eV, is highest (1.67) at +1.40 eV. Within 1.5 eV of the Fermi level it is lowest (0.43) at −1.40 eV.", "The remaining notes are on the crystal's structure and ground state.", "Another structure of this formula, one from the Materials Project in space group Fddd, lies 7 meV per atom below the crystal."]}, "run_times": {"this_property": ["Our DFT code, r²SCAN single point with density of states (6 atoms, 11×11×11 k-mesh, 20×20×20 k-mesh for the density of states): 11 s on 16 vCPUs (Intel Xeon)."]}}